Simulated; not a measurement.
{"formula": "Sc2ZnIn", "space_group": "P4/mmm", "property": "optical response and colour of a metal", "method": {"name": "r²SCAN", "program": "dft", "known_error": "In our tests on 21 metals, its reflectance near 633 nm missed the measured one by 4 percentage points in the median, but by 19 to 28 in copper, TiN and AuAl₂, and in an earlier test by 38 in VN."}, "notes": ["The spectrum is that of independent particles, without local fields or spin–orbit coupling. The free electrons' damping isn't calculated, but taken as 0.1 eV. The transitions between bands are smeared by 0.1 eV, and their lifetimes, which would smooth peaks and dips, are left out.", "A reflectance is a flat surface's at normal incidence, and the colour is that of its mirror reflection in daylight. They and ε are means over polarisations. The film is free-standing and has that mean ε, and the sunlight is AM1.5G. The sphere is far smaller than the wavelength, and a value for a range is a mean over photon energy.", "The lowest plasmon is taken as the first energy at which ε₁ rises through zero with an ε₂ under 2, or under 5 if that zero is sharp. The strongest peak of energy loss can lie far higher. Over 8 eV ε₁ often grazes zero, so the plasmon can be many eV wide, and another zero could have counted. Its energy hasn't been tested against measurement."], "caution": "The crystal's structure or ground state is in some doubt; see the notes after the results.", "values": {"unscreened_plasma_energy_of_free_electrons_eV": 3.54, "least_unscreened_plasma_energy_over_polarisations_eV": 3.47, "polarisation_of_plasmon_and_onset": "none, as they are those of the mean ε", "lowest_plasmon_eV": 12.86, "interband_onset_eV": null, "reflectance_percent": {"450 nm": 49, "550 nm": 53, "633 nm": 54, "650 nm": 55}, "permittivity_at_633_nm": {"ε1": -0.04, "ε2": 21}, "interband_ε2": {"0.5 eV": 3.0, "0.75 eV": 7.0, "1 eV": 19, "1.25 eV": 30, "1.5 eV": 28, "2 eV": 20, "3 eV": 12, "5 eV": 8.9}, "plasmonic_quality_−ε1/ε2_at_633_nm": 0.0, "colour_CIELAB": {"L*": 78, "a*": 0, "b*": 4, "C*": 4}, "sunlight_absorbed_by_an_opaque_piece_percent": 47, "daylight_through_a_10_nm_film_percent": 24, "width_of_hyperbolic_range_eV": 0.0, "absorption_of_a_small_sphere_in_water_um2_per_um3": {"400 to 700 nm": 16, "700 to 1350 nm": 3.9}, "mean_interband_ε2_from_800_to_2500_nm": 19}, "structure": {"cell": {"a": 4.85, "c": 3.489}, "sites": [["Sc", "2e", 0, 0.5, 0.5], ["Zn", "1a", 0, 0, 0], ["In", "1c", 0.5, 0.5, 0]], "relaxed_in": "r²SCAN", "starting_structure": "a calculated one from the Alexandria database"}, "ground_state": {"method": "r²SCAN", "program": "dft", "energy_above_hull_meV_per_atom": 35, "magnetic_order": "none"}, "notes_on_the_results": {"notes": ["The free electrons' plasma energy is 3.54 eV (3.5 across c and 3.7 along c). The mean ε₁ first rises through zero at 0.64 eV, but with an ε₂ of 8.6 that is too damped to count as a plasmon. The lowest zero that is sharp, or has little loss, is the plasmon at 12.86 eV.", "Up to 8 eV, the mean ε₂ of the transitions between bands has local peaks of 30 at 1.3 eV, 12 at 5.5 eV and 4.0 at 7.4 eV. It is already over 1 at 0.3 eV, the lowest energy that is looked at, so no onset is given. A clear window, in which it stays under 1 just above the plasmon, is looked for only where the plasmon lies under 5 eV.", "At 633 nm, by axis, ε is 0.44 + 21i across c and −0.99 + 20i along c.", "Between 0.5 and 5 eV, a small sphere of it in water absorbs with its most prominent peak at 4.52 eV, where its cross-section for each volume is 54 μm² per μm³ and ε is −0.58 + 7.3i for the polarisation that absorbs most. The sphere's plasmon needs ε₁ near −3.5 and a small ε₂.", "From 1.72 eV to 2.05 eV, ε₁ is negative for one polarisation and positive for another, and that is the widest of several such stretches. But to count as hyperbolic it has to be larger in size than ε₂ in both, and no such range is 0.05 eV wide. Within that stretch it comes nearest at 1.83 eV, where ε is 1.5 + 24i across c and −1.3 + 23i along c.", "The remaining notes are on the crystal's structure and ground state.", "Another structure of this formula, one from Alexandria in space group P4/mmm too but with its atoms arranged differently, lies 32 meV per atom below the crystal."]}, "run_times": {"this_property": ["r²SCAN single point with independent-particle optics (4 atoms, 700 k-points, 175-point k-mesh for the optics, 59 bands, k·p interpolation between the k-points): 16 s on 4 vCPUs (AMD EPYC)."]}}